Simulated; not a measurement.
{"formula": "BaZnFe6O11", "space_group": "R-3m", "property": "magnetic ordering temperature, exchange couplings and magnons", "method": {"name": "r²SCAN linear response, with a classical Monte Carlo", "program": "The DFT code and UppASD 6.0.2"}, "notes": ["These values belong to the calculated collinear order, which may well not be the real one, and another order would have others.", "The spins are turned slightly, with all the electrons free to relax, and the energy is mapped on E = −Σ J e·e over pairs of unit vectors, so a positive J favours parallel spins.", "The response leaves out the U with which the crystal was relaxed.", "The model leaves out anisotropy, which can hold a collinear order against a small gain.", "The Curie–Weiss temperature is much rougher than an ordering temperature, and can have the wrong sign where couplings compete.", "A coupling's neighbours are the number of such pairs that an atom of its first site has, on average.", "With the same couplings, quantum spins S would have mean-field and Curie–Weiss temperatures (S + 1)/S times as large as these classical ones.", "An element's sites are numbered as they come in the structure.", "The remaining notes are on the crystal's structure and ground state.", "In our tests on oxides, the gap in r²SCAN with a U missed measured ones by 0.5 eV on average, and was about as often too wide as too narrow.", "r²SCAN+U can choose the wrong magnetic order, or give one to a crystal that really has none."], "caution": "Some of these results are doubtful; see the notes after them.", "values": {"curie_temperature_K": null, "mean_field_temperature_K": null, "curie_weiss_temperature_K": -942, "model_keeps_the_order": false, "magnon_bandwidth_meV": null, "mean_spins_with_what_they_induce_μB": {"Fe3": 4.68, "Fe5": 4.85, "Fe1": 4.99, "Fe4": 4.67, "Fe2": 4.62}, "chief_couplings": [{"pair": "Fe4–Fe2", "distance_Å": 2.89, "neighbours": 1, "spins": "opposed", "J_meV": 3.6}, {"pair": "Fe5–Fe5", "distance_Å": 2.89, "neighbours": 2, "spins": "parallel", "J_meV": -6.7}, {"pair": "Fe5–Fe5", "distance_Å": 2.99, "neighbours": 2, "spins": "parallel", "J_meV": -9.9}, {"pair": "Fe5–Fe1", "distance_Å": 3.01, "neighbours": 1, "spins": "parallel", "J_meV": -2.9}, {"pair": "Fe3–Fe5", "distance_Å": 3.42, "neighbours": 3, "spins": "opposed", "J_meV": -39.5}, {"pair": "Fe5–Fe4", "distance_Å": 3.52, "neighbours": 2, "spins": "opposed", "J_meV": -50.8}, {"pair": "Fe3–Fe4", "distance_Å": 3.55, "neighbours": 3, "spins": "parallel", "J_meV": -21.3}, {"pair": "Fe3–Fe2", "distance_Å": 3.88, "neighbours": 3, "spins": "opposed", "J_meV": -55.3}]}, "structure": {"cell": {"a": 5.887, "c": 43.657}, "sites": [["Ba", "6c", 0, 0, 0.2008], ["Zn", "6c", 0, 0, 0.3477], ["Fe", "3a", 0, 0, 0], ["Fe", "3b", 0, 0, 0.5], ["Fe", "6c", 0, 0, 0.124], ["Fe", "6c", 0, 0, 0.4339], ["Fe", "18h", 0.1639, 0.8361, 0.7232], ["O", "6c", 0, 0, 0.0814], ["O", "6c", 0, 0, 0.302], ["O", "18h", 0.153, 0.847, 0.0293], ["O", "18h", 0.158, 0.842, 0.5287], ["O", "18h", 0.1631, 0.8369, 0.2513]], "relaxed_in": "r²SCAN+U (U = 2.5 eV on Fe)", "starting_structure": "a calculated one from the Materials Project"}, "ground_state": {"method": "r²SCAN+U", "program": "dft", "energy_above_hull_meV_per_atom": 10, "magnetic_order": "ferrimagnetic"}, "notes_on_the_results": {"notes": ["In this calculation it is an insulator. The moments on Zn (0.10 μB), O3 (0.37 μB), O1 (0.13 μB), O2 (0.40 μB) and O4 (0.16 μB) count as induced, and not as spins. Induced moments are by Hirshfeld's partitioning.", "All of one atom's couplings add up to: Fe3 +206, Fe5 +89.8, Fe1 −34.6, Fe4 +224, Fe2 +310 meV. In such a sum each counts as positive where it favours this order. The model fades them out between 7 and 14 Å, and each sum is of the faded ones, though the chief couplings are given whole. In the model, parallel spins lie 194 meV per spin above this order, with the structure held.", "Cooled in UppASD, the model ends in a spiral or canted state, 6.2 meV per spin below this order. That gain is 8.1% of the cooled state's energy. In that state the Fe5–Fe1 pairs at 3.01 Å that are parallel in this order have a mean cosine of −0.38, and the Fe5–Fe1 pairs at 5.11 Å that are parallel in this order have a mean cosine of −0.38.", "In a classical Monte Carlo (UppASD) the cooled state orders at 334 K, against 910 K in mean field. Since that state isn't the collinear order that was calculated, neither of its temperatures is given as a value. In a ferrimagnet the Curie–Weiss temperature describes only the susceptibility far above the transition, and says little about the transition itself.", "The response is on a k-mesh of 72 points, with a smearing of 0.05 eV.", "For Cr, Mn, Fe and Ni, r²SCAN's couplings are usually too strong (judging by Alaei et al., arXiv:2504.15764). Classical spins order too low, which partly hides that in the temperature.", "The remaining notes are on the crystal's structure and ground state.", "The crystal's relaxation began in space group Cm with 38 atoms in the primitive cell, and ended within 0.03 Å of the higher symmetry of space group R-3m."]}, "run_times": {"this_property": ["r²SCAN single point (38 atoms, 36 k-points, spin-polarised, light settings): 15 s on 16 vCPUs (AMD EPYC).", "r²SCAN single point with exchange couplings (38 atoms, 72 k-points, spin-polarised): 29 min on 16 vCPUs (Intel Xeon).", "UppASD, classical Heisenberg Monte Carlo temperature scan with the model's ground state (12 spins and 1,886 couplings per cell, supercells of some thousands of spins): 18 min on 2 vCPUs (AMD EPYC).", "Together these used 8.4 vCPU-hours."]}}